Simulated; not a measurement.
{"formula": "Sr2Pd3AuGa4", "space_group": "P-4m2", "property": "plasma frequency and Fermi velocity", "method": {"name": "r²SCAN", "program": "The DFT code and BoltzTraP2 26.3.1", "known_error": "In our tests on 28 metals, its plasma frequencies missed the measured ones by 13% in the median and were mostly too high, most of all in the magnets Fe and FeSn, at 1.7 and 2.6 times the measured."}, "notes": ["BoltzTraP2 interpolated the bands from 660 irreducible k-points. The sums over the Fermi surface are at 300 K, without spin–orbit coupling. The plasma frequency is Drude's, unscreened. All electrons are taken to have one mean free path λ, which isn't calculated. Correlations that make electrons heavier are left out."], "structure": {"cell": {"a": 4.49, "c": 10.077}, "sites": [["Sr", "2g", 0, 0.5, 0.2484], ["Pd", "1a", 0, 0, 0], ["Pd", "2g", 0, 0.5, 0.6234], ["Au", "1b", 0.5, 0.5, 0], ["Ga", "1c", 0.5, 0.5, 0.5], ["Ga", "1d", 0, 0, 0.5], ["Ga", "2g", 0, 0.5, 0.8741]], "relaxed_in": "r²SCAN", "starting_structure": "a calculated one from the Alexandria database"}, "values": {"plasma_frequency_eV": 4.81, "rms_fermi_velocity_1e5_m_per_s": 6.15, "resistivity_times_mean_free_path_1e-16_ohm_m2": 13.7, "lowest_plasma_frequency_eV": 3.79, "highest_plasma_frequency_eV": 5.24, "resistivity_times_mean_free_path_along_best_axis_1e-16_ohm_m2": 11.2, "resistivity_times_mean_free_path_along_worst_axis_1e-16_ohm_m2": 24.9}, "ground_state": {"method": "r²SCAN", "program": "dft", "energy_above_hull_meV_per_atom": 32, "magnetic_order": "none"}, "notes_on_the_results": {"notes": ["The plasma frequency is 5.24 eV in the ab plane and 3.79 along c, with a root mean square of 4.81. On their own k-mesh, these sums have 0.47 states per eV and atom at the Fermi level.", "The resistivity times λ is 11.2 × 10⁻¹⁶ Ω m² in the ab plane and 24.9 along c, with a harmonic mean of 13.7."]}, "run_times": {"this_property": ["r²SCAN single point with band energies (10 atoms, 216 k-points, bands at 50 k-points): 35 s on 4 vCPUs (AMD EPYC).", "r²SCAN single point with band energies, 6 runs (10 atoms, 216 k-points): from 18 s (bands at 115 k-points) to 41 s (bands at 320 k-points) on 16 vCPUs (AMD EPYC), summing to 3.3 min.", "BoltzTraP2, band interpolation and Boltzmann transport, 4 runs (10 atoms, 10 bands): from 6 s (50 irreducible k-points) to 9 s (660 irreducible k-points) on 4 vCPUs (Intel Xeon), summing to 27 s.", "Together these used 57 vCPU-minutes."]}}